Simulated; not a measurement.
{"series": "CH3NH*, on the clean faces of conductors", "what_changes": "the face", "about": "These values are gathered from the members' own records, and the series may have further members that aren't given here. A pair of members is compared in the methods that have both. The methods disagree on it if two put it in opposite orders, each by more than any stated margin, and it's otherwise too close to tell if one is within that margin. Signs are counted likewise. A percentage is null where the mean size is within the margin. Agreement between methods doesn't show that they're right.", "quantities": [{"quantity": "the energy of CH4(g) + NH3(g) → CH3NH* + 1.5 H2(g), in eV", "methods_and_checks": ["Plane-wave PAW DFT. rev-vdW-DF2 made the structures and vibrations, from starts that learned potentials proposed, and r²SCAN+rVV10, optB88-vdW and RPBE are single points on those structures. optB88-vdW is close kin to rev-vdW-DF2, so their agreement shows little, and RPBE has no dispersion, so it binds large fragments too weakly. A star marks what is adsorbed. Each fragment is alone in its cell on a clean face, where a film that grows is crowded and rough. Energies are electronic, with no zero-point energy unless they say so. Against 9 binding energies of H, O and small molecules on Ru, Rh and Ir, derived from measurements, the mean absolute error was 0.33 eV (29% of the mean size) in rev-vdW-DF2, 0.49 (43%) in r²SCAN+rVV10, 0.33 (29%) in optB88-vdW and 0.29 (25%) in RPBE. In rev-vdW-DF2, all of them were too strong. RPBE's error is mostly that of NH₃ and two alkanes, which it binds too weakly or not at all. In rev-vdW-DF2, 7 differences between them of over 0.2 eV (0.61 on average) were 25% off, and 100% had the right sign. So rev-vdW-DF2 missed our pass mark (0.2 eV and 25%, with differences under 50% off and 85% right in sign). Trends between faces are barely tested. No measured case had a halogen, a precursor or a large ligand, or was on Mo or a compound."], "members": [{"member": "Al₃Sc(111)", "rev-vdW-DF2": -0.01, "r²SCAN+rVV10": 0.06, "optB88-vdW": -0.09, "RPBE": 0.73}, {"member": "Al₃Ta(110)", "rev-vdW-DF2": -0.31, "r²SCAN+rVV10": -0.24, "optB88-vdW": -0.38, "RPBE": 0.34}, {"member": "Al₃Ti(110)", "rev-vdW-DF2": -0.16, "r²SCAN+rVV10": -0.11, "optB88-vdW": -0.24, "RPBE": 0.5}, {"member": "C49-TiSi₂(021)", "rev-vdW-DF2": -0.49, "r²SCAN+rVV10": -0.48, "optB88-vdW": -0.52, "RPBE": 0.33}, {"member": "C54-TiSi₂(111)", "rev-vdW-DF2": 0.08, "r²SCAN+rVV10": 0.14, "optB88-vdW": 0.05, "RPBE": 0.85}, {"member": "C54-TiSi₂(131)", "rev-vdW-DF2": -0.25, "r²SCAN+rVV10": -0.18, "optB88-vdW": -0.31, "RPBE": 0.52}, {"member": "Co(0001)", "rev-vdW-DF2": 0.47, "r²SCAN+rVV10": 0.48, "optB88-vdW": 0.43, "RPBE": 1.35}, {"member": "CoAl(110)", "rev-vdW-DF2": 0.3, "r²SCAN+rVV10": 0.29, "optB88-vdW": 0.25, "RPBE": 1.15}, {"member": "CoSi(100)", "rev-vdW-DF2": -0.12, "r²SCAN+rVV10": -0.11, "optB88-vdW": -0.16, "RPBE": 0.64}, {"member": "CoSi₂(110)", "rev-vdW-DF2": -0.27, "r²SCAN+rVV10": -0.28, "optB88-vdW": -0.31, "RPBE": 0.53}, {"member": "CoSi₂(111)", "rev-vdW-DF2": -0.02, "r²SCAN+rVV10": -0.11, "optB88-vdW": -0.03, "RPBE": 0.76}, {"member": "CsCl-type RuSi(110)", "rev-vdW-DF2": 0.54, "r²SCAN+rVV10": 0.63, "optB88-vdW": 0.48, "RPBE": 1.35}, {"member": "Cu(111)", "rev-vdW-DF2": 1.03, "r²SCAN+rVV10": 0.96, "optB88-vdW": 0.97, "RPBE": 1.83}, {"member": "D0₂₃-ZrAl₃(110)", "rev-vdW-DF2": -0.61, "r²SCAN+rVV10": -0.59, "optB88-vdW": -0.67, "RPBE": 0.05}, {"member": "HfN(100)", "rev-vdW-DF2": -0.15, "r²SCAN+rVV10": -0.25, "optB88-vdW": -0.3, "RPBE": 0.57}, {"member": "HfSi(210)", "rev-vdW-DF2": 0.15, "r²SCAN+rVV10": 0.25, "optB88-vdW": 0.1, "RPBE": 0.93}, {"member": "Ir(111)", "rev-vdW-DF2": 0.3, "r²SCAN+rVV10": 0.28, "optB88-vdW": 0.3, "RPBE": 1.22}, {"member": "IrAl(110)", "rev-vdW-DF2": 0.38, "r²SCAN+rVV10": 0.42, "optB88-vdW": 0.33, "RPBE": 1.19}, {"member": "IrSi(011)", "rev-vdW-DF2": -0.07, "r²SCAN+rVV10": -0.11, "optB88-vdW": -0.12, "RPBE": 0.54}, {"member": "MnP-type RhSi(011)", "rev-vdW-DF2": -0.03, "r²SCAN+rVV10": -0.01, "optB88-vdW": -0.12, "RPBE": 0.56}, {"member": "Mo(110)", "rev-vdW-DF2": -0.35, "r²SCAN+rVV10": -0.31, "optB88-vdW": -0.39, "RPBE": 0.49}, {"member": "Mo(111)", "rev-vdW-DF2": -0.33, "r²SCAN+rVV10": -0.35, "optB88-vdW": -0.38, "RPBE": 0.45}, {"member": "Mo(321)", "rev-vdW-DF2": -0.81, "r²SCAN+rVV10": -0.84, "optB88-vdW": -0.86, "RPBE": -0.11}, {"member": "Mo₃Si(110)", "rev-vdW-DF2": -0.03, "r²SCAN+rVV10": 0.06, "optB88-vdW": -0.06, "RPBE": 0.75}, {"member": "Mo₅Si₃(110)", "rev-vdW-DF2": -0.41, "r²SCAN+rVV10": -0.34, "optB88-vdW": -0.47, "RPBE": 0.42}, {"member": "NbSi₂(10-12)", "rev-vdW-DF2": -0.43, "r²SCAN+rVV10": -0.41, "optB88-vdW": -0.46, "RPBE": 0.37}, {"member": "Ni(111)", "rev-vdW-DF2": 0.47, "r²SCAN+rVV10": 0.48, "optB88-vdW": 0.43, "RPBE": 1.34}, {"member": "NiAl(100)", "rev-vdW-DF2": -0.79, "r²SCAN+rVV10": -0.78, "optB88-vdW": -0.88, "RPBE": -0.1}, {"member": "NiAl(110)", "rev-vdW-DF2": 0.49, "r²SCAN+rVV10": 0.52, "optB88-vdW": 0.42, "RPBE": 1.27}, {"member": "NiSi(010)", "rev-vdW-DF2": -0.21, "r²SCAN+rVV10": -0.24, "optB88-vdW": -0.25, "RPBE": 0.61}, {"member": "NiSi(111)", "rev-vdW-DF2": -0.19, "r²SCAN+rVV10": -0.23, "optB88-vdW": -0.26, "RPBE": 0.43}, {"member": "NiSi₂(111)", "rev-vdW-DF2": 0.06, "r²SCAN+rVV10": 0.05, "optB88-vdW": -0.02, "RPBE": 0.69}, {"member": "Ni₂Al₃(10-11)", "rev-vdW-DF2": -0.7, "r²SCAN+rVV10": -0.67, "optB88-vdW": -0.78, "RPBE": -0.09}, {"member": "Pt(111)", "rev-vdW-DF2": 0.61, "r²SCAN+rVV10": 0.55, "optB88-vdW": 0.61, "RPBE": 1.55}, {"member": "PtSi(011)", "rev-vdW-DF2": -0.32, "r²SCAN+rVV10": -0.41, "optB88-vdW": -0.37, "RPBE": 0.29}, {"member": "Rh(111)", "rev-vdW-DF2": 0.33, "r²SCAN+rVV10": 0.32, "optB88-vdW": 0.3, "RPBE": 1.23}, {"member": "RhAl(110)", "rev-vdW-DF2": 0.4, "r²SCAN+rVV10": 0.43, "optB88-vdW": 0.34, "RPBE": 1.22}, {"member": "Ru(0001)", "rev-vdW-DF2": 0.09, "r²SCAN+rVV10": 0.1, "optB88-vdW": 0.08, "RPBE": 1.02}, {"member": "Ru(10-11)", "rev-vdW-DF2": -0.17, "r²SCAN+rVV10": -0.16, "optB88-vdW": -0.2, "RPBE": 0.7}, {"member": "Ru(10-15)", "rev-vdW-DF2": -0.42, "r²SCAN+rVV10": -0.4, "optB88-vdW": -0.45, "RPBE": 0.33}, {"member": "RuAl(100)", "rev-vdW-DF2": -0.15, "r²SCAN+rVV10": 0.02, "optB88-vdW": -0.25, "RPBE": 0.46}, {"member": "RuAl(110)", "rev-vdW-DF2": 0.26, "r²SCAN+rVV10": 0.28, "optB88-vdW": 0.25, "RPBE": 1.05}, {"member": "ScSi(010)", "rev-vdW-DF2": -0.32, "r²SCAN+rVV10": -0.26, "optB88-vdW": -0.44, "RPBE": 0.29}, {"member": "TaSi₂(10-12)", "rev-vdW-DF2": -0.39, "r²SCAN+rVV10": -0.4, "optB88-vdW": -0.42, "RPBE": 0.42}, {"member": "TiN(100)", "rev-vdW-DF2": 0.54, "r²SCAN+rVV10": 0.5, "optB88-vdW": 0.4, "RPBE": 1.17}, {"member": "TiSi(210)", "rev-vdW-DF2": 0.14, "r²SCAN+rVV10": 0.24, "optB88-vdW": 0.09, "RPBE": 0.9}, {"member": "Ti₅Si₃(0001)", "note": "It has no spin in r²SCAN+rVV10, which would make the slab a stronger magnet. Its energy includes rev-vdW-DF2's change with spin less the clean slab's, of -0.04 eV. It had the program's warning on its electronic state: unconfirmed state.", "rev-vdW-DF2": -0.8, "r²SCAN+rVV10": -0.76, "optB88-vdW": -0.81, "RPBE": 0.21}, {"member": "W(110)", "rev-vdW-DF2": -0.46, "r²SCAN+rVV10": -0.45, "optB88-vdW": -0.48, "RPBE": 0.38}, {"member": "ZrSi₂(021)", "rev-vdW-DF2": -0.59, "r²SCAN+rVV10": -0.58, "optB88-vdW": -0.62, "RPBE": 0.21}, {"member": "hexagonal MoSi₂(10-11)", "rev-vdW-DF2": -0.35, "r²SCAN+rVV10": -0.38, "optB88-vdW": -0.4, "RPBE": 0.51}, {"member": "tetragonal MoSi₂(110)", "rev-vdW-DF2": 0.05, "r²SCAN+rVV10": 0.16, "optB88-vdW": 0.0, "RPBE": 0.87}, {"member": "tetragonal MoSi₂(112)", "rev-vdW-DF2": -0.15, "r²SCAN+rVV10": -0.13, "optB88-vdW": -0.22, "RPBE": 0.41}, {"member": "tetragonal WSi₂(112)", "rev-vdW-DF2": -0.21, "r²SCAN+rVV10": -0.2, "optB88-vdW": -0.28, "RPBE": 0.35}, {"member": "β-Mo₂N(001)", "rev-vdW-DF2": -0.17, "r²SCAN+rVV10": -0.14, "optB88-vdW": -0.23, "RPBE": 0.74}, {"member": "γ-TiAl(110)", "rev-vdW-DF2": -0.06, "r²SCAN+rVV10": 0.03, "optB88-vdW": -0.14, "RPBE": 0.62}, {"member": "δ-Ni₂Si(100)", "rev-vdW-DF2": 0.06, "r²SCAN+rVV10": 0.04, "optB88-vdW": 0.03, "RPBE": 0.85}, {"member": "ε-TaN(10-11)", "rev-vdW-DF2": -1.01, "r²SCAN+rVV10": -1.04, "optB88-vdW": -1.11, "RPBE": -0.21}, {"member": "η₂-CuAl(001)", "rev-vdW-DF2": -0.32, "r²SCAN+rVV10": -0.18, "optB88-vdW": -0.44, "RPBE": 0.36}, {"member": "θ-CuAl₂(001)", "rev-vdW-DF2": -0.27, "r²SCAN+rVV10": -0.38, "optB88-vdW": -0.33, "RPBE": 0.41}, {"member": "θ-CuAl₂(101)", "rev-vdW-DF2": -0.05, "r²SCAN+rVV10": -0.11, "optB88-vdW": -0.11, "RPBE": 0.62}], "agreement": {"margin": 0.05, "all methods but RPBE": {"on_each_member's_sign": {"agree": 49, "disagree": 2, "too_close_to_tell": 9}, "on_each_pair's_order": {"agree": 1514, "disagree": 23, "too_close_to_tell": 233}}, "all methods": {"on_each_member's_sign": {"agree": 20, "disagree": 35, "too_close_to_tell": 5}, "on_each_pair's_order": {"agree": 1419, "disagree": 88, "too_close_to_tell": 263}}, "r²SCAN+rVV10 against rev-vdW-DF2": {"on_each_member's_sign": {"agree": 50, "disagree": 0, "too_close_to_tell": 10}, "on_each_pair's_order": {"agree": 1546, "disagree": 9, "too_close_to_tell": 215}, "mean_difference": 0.0145, "mean_absolute_difference_as_percent_of_the_mean_size": 13.9, "mean_absolute_difference_in_changes_between_members_as_percent_of_their_mean_size": 14.3}, "optB88-vdW against rev-vdW-DF2": {"on_each_member's_sign": {"agree": 51, "disagree": 0, "too_close_to_tell": 9}, "on_each_pair's_order": {"agree": 1591, "disagree": 0, "too_close_to_tell": 179}, "mean_difference": -0.055, "mean_absolute_difference_as_percent_of_the_mean_size": 16.8, "mean_absolute_difference_in_changes_between_members_as_percent_of_their_mean_size": 7.7}, "RPBE against rev-vdW-DF2": {"on_each_member's_sign": {"agree": 23, "disagree": 30, "too_close_to_tell": 7}, "on_each_pair's_order": {"agree": 1482, "disagree": 51, "too_close_to_tell": 237}, "mean_difference": 0.76, "mean_absolute_difference_as_percent_of_the_mean_size": 231.6, "mean_absolute_difference_in_changes_between_members_as_percent_of_their_mean_size": 26.6}}}]}